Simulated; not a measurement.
{"material": "amorphous La₀.₇Sc₀.₃O₁.₀₉N₀.₂₇ on 4H-SiC", "family": "amorphous insulators on GaN and silicon carbide", "design": {"channel": "4H-SiC", "host": "La", "guest": "Sc", "share": 0.3, "nitrogen": 0.2}, "what": "one cell of amorphous La₀.₇Sc₀.₃O₁.₀₉N₀.₂₇", "formula": "La28Sc12N10O45", "method": "Quenched from the melt with the learned potential PET-MAD, which also gave the vibrations, and relaxed with its cell in r²SCAN (our DFT code). The gap with vibrations is from one snapshot, so its difference from the gap at rest is noisy. A gap is at Γ. It passes over one filled level for every 20 anions, and up to as many empty ones that are spread over fewer than ten atoms. The optical permittivity is from r²SCAN in VASP.", "check_against_measurements": {"summary": "Barriers for holes were compared with 18 photoemission values from three groups, mostly of simple oxides on GaN. A change of insulator within one group's values was 0.63 eV off, against 1.03 eV for predicting no change, but among the metal oxides alone it was hardly better than predicting no change. Barriers for electrons failed the same check (1.6 eV off, no better than no change), and oxynitrides, the interface's own dipole and the other properties are unchecked.", "properties": {"barrier for holes": {"bar": "missed, with an error in a change of 0.63 eV, where 0.5 was allowed and predicting no change gives 1.03", "least_change_taken_as_resolved": "0.65 eV"}}, "failed": {"barrier for electrons": "an error in a change of 1.63 eV, against a bar of 0.50 and 1.60 for predicting no change"}}, "known_limit": "Against 12 measured cases on GaN and SiC, ten of this method's conduction edges were within about 0.8 eV, as often high as low. MgO's was about 3 eV too low, and that of an oxide of Al and Ti 1.5 eV too high. So a change in the barrier for electrons between insulators was no better than predicting none.", "caveats": ["By our own rule, a cell is partly crystallised if its cations' strongest Bragg peak is over half a perfect crystal's. Glassy ones have 0.15 to 0.4 of it, and some lie between.", "The hybrid's gaps of these glasses can miss those of real films by about 2 eV either way. Silica's is 9.9 eV against a measured 8.9 (Afanas'ev and Stesmans, 2000), and MgO's barriers on GaN are 2.3 eV for holes and 0.1 for electrons, against a measured 1.2 and 2.8 (Supardan and colleagues, 2019)."], "quench_ps": 14.1, "partly_crystallised": false, "density_g_cm3": 5.141, "optical_permittivity_zz": 4.353, "gap_ev": {"r2scan": 2.468, "hse06": 3.204, "dielectric_dependent_pbe0": 3.783, "dielectric_dependent_pbe0_with_vibrations": 3.743}, "cations": {"La": {"anions_around": 5.571, "median_bond_angstrom": 2.46}, "Sc": {"anions_around": 5.25, "median_bond_angstrom": 2.108}}, "largest_force_left_ev_angstrom": 0.053, "structure_from_learned_potential": {"lattice_angstrom": [[11.951, 0.0, 0.0], [0.0, 11.951, 0.0], [0.0, 0.0, 11.951]], "sites_fractional": [["Sc", 0.3499, 0.7417, 0.3294], ["La", 0.5986, 0.0282, 0.1978], ["O", 0.946, 0.1749, 0.3538], ["N", 0.4744, 0.7188, 0.6816], ["La", 0.2861, 0.1254, 0.6661], ["O", 0.7776, 0.9406, 0.1149], ["O", 0.0936, 0.5203, 0.2544], ["O", 0.9836, 0.1787, 0.9905], ["O", 0.6656, 0.5584, 0.4246], ["Sc", 0.2355, 0.9064, 0.8715], ["O", 0.6921, 0.32, 0.6387], ["N", 0.5549, 0.6967, 0.9155], ["O", 0.2886, 0.3451, 0.311], ["La", 0.2786, 0.4899, 0.1993], ["La", 0.9951, 0.6519, 0.8597], ["La", 0.5062, 0.1156, 0.8779], ["O", 0.4938, 0.7074, 0.4171], ["Sc", 0.4481, 0.2742, 0.327], ["O", 0.2571, 0.9484, 0.0366], ["O", 0.0987, 0.4541, 0.5071], ["La", 0.4374, 0.8131, 0.0418], ["La", 0.9277, 0.5803, 0.1612], ["La", 0.8937, 0.1039, 0.1531], ["Sc", 0.4781, 0.891, 0.6876], ["O", 0.7895, 0.7058, 0.8556], ["Sc", 0.6464, 0.7133, 0.7486], ["O", 0.6082, 0.2711, 0.4122], ["O", 0.4246, 0.1414, 0.2262], ["N", 0.1921, 0.8098, 0.3396], ["O", 0.382, 0.9762, 0.7983], ["La", 0.1054, 0.6457, 0.4147], ["La", 0.0152, 0.3631, 0.0063], ["O", 0.288, 0.5859, 0.3794], ["La", 0.8028, 0.4304, 0.761], ["O", 0.8786, 0.5068, 0.9643], ["O", 0.2016, 0.3502, 0.0631], ["La", 0.3368, 0.0249, 0.3875], ["Sc", 0.6546, 0.4093, 0.5045], ["O", 0.5595, 0.9683, 0.0123], ["O", 0.9653, 0.9317, 0.2483], ["O", 0.4549, 0.889, 0.296], ["O", 0.6411, 0.3962, 0.871], ["La", 0.0157, 0.3588, 0.3523], ["Sc", 0.544, 0.6215, 0.5573], ["N", 0.4794, 0.2203, 0.7151], ["O", 0.3181, 0.7527, 0.9125], ["La", 0.3043, 0.3915, 0.5169], ["La", 0.7204, 0.3373, 0.2521], ["Sc", 0.5398, 0.1583, 0.5571], ["O", 0.356, 0.1947, 0.945], ["O", 0.8277, 0.3826, 0.4312], ["Sc", 0.0653, 0.4116, 0.6756], ["O", 0.0961, 0.4592, 0.8464], ["La", 0.7847, 0.9303, 0.6277], ["La", 0.7347, 0.8833, 0.9342], ["O", 0.17, 0.0582, 0.2528], ["La", 0.2637, 0.1552, 0.1106], ["O", 0.0153, 0.7185, 0.0649], ["La", 0.0445, 0.0166, 0.4039], ["La", 0.5688, 0.5981, 0.2668], ["O", 0.4129, 0.48, 0.8033], ["N", 0.3859, 0.2038, 0.4733], ["La", 0.838, 0.2097, 0.538], ["O", 0.9463, 0.551, 0.6848], ["La", 0.0884, 0.8879, 0.6442], ["Sc", 0.5411, 0.3845, 0.7304], ["La", 0.8156, 0.8162, 0.2581], ["La", 0.8286, 0.6334, 0.5331], ["La", 0.128, 0.8613, 0.1619], ["O", 0.6903, 0.9188, 0.3473], ["N", 0.144, 0.0229, 0.7775], ["N", 0.7208, 0.1739, 0.1736], ["O", 0.9365, 0.7986, 0.5542], ["La", 0.2789, 0.3606, 0.8597], ["O", 0.119, 0.7882, 0.8006], ["N", 0.4806, 0.978, 0.5383], ["La", 0.9816, 0.1162, 0.7994], ["N", 0.6801, 0.5593, 0.6665], ["N", 0.2113, 0.3153, 0.6795], ["O", 0.6755, 0.7713, 0.5598], ["O", 0.5233, 0.416, 0.2337], ["La", 0.6807, 0.5629, 0.9716], ["O", 0.9499, 0.0484, 0.5911], ["O", 0.9133, 0.3736, 0.1834], ["O", 0.6315, 0.896, 0.7619], ["O", 0.396, 0.6702, 0.1815], ["Sc", 0.4151, 0.6493, 0.8222], ["O", 0.1977, 0.0101, 0.5274], ["O", 0.9173, 0.6599, 0.3423], ["Sc", 0.5637, 0.863, 0.4404], ["O", 0.9404, 0.2963, 0.6962], ["O", 0.7011, 0.0894, 0.5698], ["O", 0.7274, 0.6402, 0.1551], ["O", 0.8575, 0.9697, 0.8127], ["O", 0.4944, 0.4527, 0.5607]]}, "structure_after_r2scan": {"lattice_angstrom": [[12.162, -0.125, -0.068], [-0.125, 11.948, -0.099], [-0.068, -0.099, 11.759]], "sites_fractional": [["Sc", 0.3522, 0.7367, 0.3298], ["La", 0.6039, 0.0297, 0.2059], ["O", 0.9467, 0.1816, 0.3507], ["N", 0.4761, 0.7182, 0.6772], ["La", 0.2911, 0.1245, 0.6737], ["O", 0.7748, 0.9395, 0.1234], ["O", 0.0937, 0.5225, 0.2506], ["O", 0.9907, 0.1793, 0.9944], ["O", 0.6622, 0.5556, 0.42], ["Sc", 0.2372, 0.9042, 0.8699], ["O", 0.6843, 0.3116, 0.6343], ["N", 0.5556, 0.7023, 0.9189], ["O", 0.2963, 0.3388, 0.3091], ["La", 0.2778, 0.4875, 0.2021], ["La", 0.9914, 0.6553, 0.8553], ["La", 0.5051, 0.1268, 0.89], ["O", 0.4954, 0.703, 0.4144], ["Sc", 0.4524, 0.273, 0.3263], ["O", 0.2571, 0.9471, 0.038], ["O", 0.1015, 0.4539, 0.5104], ["La", 0.433, 0.8177, 0.045], ["La", 0.9271, 0.585, 0.1584], ["La", 0.8927, 0.105, 0.1517], ["Sc", 0.4788, 0.8921, 0.6939], ["O", 0.787, 0.7111, 0.8503], ["Sc", 0.6467, 0.7129, 0.7424], ["O", 0.6124, 0.267, 0.4034], ["O", 0.4279, 0.1387, 0.2243], ["N", 0.1972, 0.804, 0.3372], ["O", 0.3824, 0.9771, 0.8037], ["La", 0.1107, 0.6445, 0.4166], ["La", 0.0151, 0.3662, 0.0054], ["O", 0.2895, 0.5818, 0.3857], ["La", 0.8001, 0.4244, 0.7603], ["O", 0.8789, 0.5093, 0.9581], ["O", 0.198, 0.3513, 0.0629], ["La", 0.3415, 0.0217, 0.3872], ["Sc", 0.653, 0.4066, 0.501], ["O", 0.5587, 0.9698, 0.0184], ["O", 0.9667, 0.9348, 0.2525], ["O", 0.4572, 0.8845, 0.2962], ["O", 0.6398, 0.3956, 0.8731], ["La", 0.0014, 0.3708, 0.3546], ["Sc", 0.5425, 0.6142, 0.5524], ["N", 0.4828, 0.2188, 0.7216], ["O", 0.3215, 0.754, 0.9057], ["La", 0.3029, 0.3871, 0.5165], ["La", 0.7159, 0.3415, 0.2409], ["Sc", 0.5438, 0.1593, 0.5622], ["O", 0.3489, 0.2011, 0.9444], ["O", 0.8239, 0.3895, 0.4353], ["Sc", 0.0639, 0.4094, 0.6778], ["O", 0.097, 0.4633, 0.8464], ["La", 0.7852, 0.9299, 0.63], ["La", 0.7285, 0.8865, 0.9368], ["O", 0.1743, 0.0572, 0.2545], ["La", 0.2622, 0.1598, 0.1138], ["O", 0.0143, 0.7207, 0.0592], ["La", 0.0498, 0.0309, 0.4052], ["La", 0.5688, 0.5972, 0.2592], ["O", 0.4147, 0.481, 0.8008], ["N", 0.3938, 0.2025, 0.476], ["La", 0.8317, 0.2078, 0.5328], ["O", 0.9403, 0.5447, 0.683], ["La", 0.0895, 0.8863, 0.6382], ["Sc", 0.5407, 0.3866, 0.7311], ["La", 0.8176, 0.8174, 0.2669], ["La", 0.8278, 0.6288, 0.5331], ["La", 0.1269, 0.8639, 0.1629], ["O", 0.6896, 0.9142, 0.3538], ["N", 0.146, 0.0192, 0.7766], ["N", 0.7231, 0.1767, 0.1668], ["O", 0.9287, 0.7968, 0.566], ["La", 0.277, 0.3669, 0.8627], ["O", 0.1219, 0.784, 0.7921], ["N", 0.4805, 0.9763, 0.5424], ["La", 0.9877, 0.1162, 0.7972], ["N", 0.6738, 0.5507, 0.6677], ["N", 0.2071, 0.3108, 0.6831], ["O", 0.6777, 0.7644, 0.5619], ["O", 0.5226, 0.415, 0.2291], ["La", 0.683, 0.5693, 0.966], ["O", 0.9483, 0.0499, 0.5895], ["O", 0.9078, 0.3794, 0.178], ["O", 0.6318, 0.895, 0.7606], ["O", 0.3923, 0.6647, 0.1797], ["Sc", 0.4191, 0.6505, 0.8216], ["O", 0.2013, 0.0141, 0.526], ["O", 0.9209, 0.6564, 0.3463], ["Sc", 0.5631, 0.8595, 0.4449], ["O", 0.9379, 0.294, 0.6975], ["O", 0.701, 0.0842, 0.5626], ["O", 0.7318, 0.6428, 0.1551], ["O", 0.8518, 0.9815, 0.8197], ["O", 0.4927, 0.4464, 0.5524]]}, "run_times": ["r²SCAN and HSE06 on the channel's crystal in our DFT code (8 atoms): 8 s on 16 vCPUs (Intel Xeon).", "melt, quench and vibrations of the glass with PET-MAD, 6 runs (95 atoms): 594 to 1,835 s each on 4 vCPUs (AMD EPYC, Intel Xeon).", "r²SCAN relaxation of the glass in our DFT code, 6 runs (95 atoms): 384 to 1,148 s each on 16 vCPUs (Intel Xeon).", "levels of the glass in our DFT code, once with HSE06 and twice with dielectric-dependent PBE0, 6 runs (95 atoms): 436 to 797 s each on 16 vCPUs (Intel Xeon).", "melt and quench of the insulator on the channel with PET-MAD, 10 runs (271 atoms): 497 to 1,590 s each on 16 vCPUs (AMD EPYC, Intel Xeon).", "r²SCAN relaxation of the stack in our DFT code, 10 runs (367 atoms): 360 to 826 s each on 16 vCPUs (Intel Xeon)."]}